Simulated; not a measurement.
{"formula": "BiCdS2Br", "space_group": "C2/m", "property": "point defect", "of": {"defect": "Bi on Cd's site", "site": ["Cd", "2c", 0, 0, 0.5]}, "method": {"name": "r²SCAN supercell at one k-point, searched from several starting structures in PBEsol, corrected for its size, and set against HSE06's band edges", "program": "VASP 6.6.1, with our DFT code for the band edges and the permittivity, and pydefect 0.10.1 for the correction"}, "notes": ["Charges from +3 to +1 were calculated, in a supercell of 50 atoms whose images lie 9.7 Å apart. There, at one mean-value k-point, away from Γ, VASP relaxed eleven defect structures with PBEsol, and then, with r²SCAN, the best at each charge that the defect held. A relaxation stops, often at its first step in the second functional, once it is predicted to gain under 4 meV more in the first or 8 meV in the second, and that gain is counted. One that runs out of steps may have up to 50 meV left. The size correction (after Kumagai and Oba) uses a static permittivity of 15 to 53 by axis. Of two sites it is on the one that is lowest at a charge of +3, by 0.05 eV in PBEsol. Its other charges were started only there, and on another site its levels may differ.", "The remaining notes are on the crystal's structure and ground state.", "Without spin–orbit coupling, the gap in r²SCAN of a compound of Pb, Bi or Po can be far wider than the real one, as it is in PbTe and Bi₂Te₃.", "With spin–orbit coupling a gap in r²SCAN is usually too narrow, so it needn't be nearer the real one than the gap without."], "caution": "Some of these results are doubtful; see the notes after them.", "structure": {"cell": {"a": 13.073, "b": 4.03, "c": 9.656, "beta": 91.58}, "sites": [["Bi", "4i", 0.283, 0, 0.1941], ["Cd", "2a", 0, 0, 0], ["Cd", "2c", 0, 0, 0.5], ["S", "4i", 0.0812, 0, 0.7564], ["S", "4i", 0.3563, 0, 0.9464], ["Br", "4i", 0.3625, 0, 0.57]], "relaxed_in": "r²SCAN", "starting_structure": "a measured one from the Crystallography Open Database"}, "values": {"host_band_gap_eV": 2.58, "stable_charges": [1, 0], "further_charges_may_be_stable": true, "transition_levels": [{"charges": "+1/0", "above_valence_band_eV": 2.57, "below_conduction_band_eV": 0.01, "kind": "shallow donor"}], "formation_energy_with_fermi_level_at_valence_band_top_eV": {"+3": -0.95, "+1": -1.49, "0": 1.09}, "formation_energy_with_fermi_level_in_mid_gap_eV": -0.2, "growth_for_these_energies": {"favours_the_defect": "most", "chemical_potentials_from_elements_at_0_K_eV": {"Bi": 0.0, "Cd": -0.94}, "in_equilibrium_with": ["elemental Bi", "solid BiSBr from the Materials Project", "solid Bi₂S₃ from the Materials Project"]}, "opposite_growth": {"chemical_potentials_from_elements_at_0_K_eV": {"Bi": -0.29, "Cd": -1.04}, "in_equilibrium_with": ["Br₂ gas at 1000 K and 1 bar", "solid CdS from the Materials Project"], "adds_to_formation_energy_eV": 0.2}}, "ground_state": {"method": "r²SCAN", "program": "our DFT code", "energy_above_hull_meV_per_atom": 0, "magnetic_order": "none"}, "notes_on_the_results": {"notes": ["Aligned by the mean electrostatic potential, HSE06's valence-band top lies 0.36 eV below r²SCAN's, and its conduction-band bottom 0.09 eV above r²SCAN's, whose gap is 2.13 eV with the supercell's settings. These values leave out spin–orbit coupling, which narrows the ground state's gap by 0.43 eV. Unless it is said below, a deep level stays put while those edges move, so its depth changes by that edge's shift.", "The level (+1/0) is shallow: no supercell had that charge, and a hydrogen-like model with a calculated band mass of 0.41 free-electron masses binds it by under 0.01 eV.", "At a charge of +1, it has 2 S at 2.76 Å and 4 Br at 2.87 Å, where Cd had 2 S at 2.67 Å and 4 Br at 2.80 Å.", "No run was made at a charge of 0, so a deeper state there isn't ruled out. No run was made at a negative charge, since the search stops where PBEsol shows no level of the defect's own for more electrons, so such a state isn't ruled out.", "A separate search, for the crystal's doping limits, found this defect lower, with a formation energy at the valence-band top of −1.72 eV at a charge of +2, though perhaps on another site. So a stable charge or a level may be missing or wrong here.", "These numbers aren't settled, and are only for information. With the Fermi level at the valence-band top, the formation energy came out at −1.26 eV at a charge of +2.", "Br₂ is taken as no richer than at 1000 K and 1 bar, and all else is at 0 K. With the Fermi level less than 1.49 eV above the valence-band top its energy is below zero, so it would form until it had pushed the Fermi level back.", "At a charge of +3, where it isn't stable, the last carriers may be the band's own, which only so small a cell holds near the defect. Only the nearest neighbours are listed, so longer bonds may be left out. In such a compound of Bi, HSE06's gap may be too wide as well as too narrow, and the levels' depths err with it. The edges' error also passes into the formation energies of charged states, and of those with a shallow or localised carrier."], "on_the_method": {"known_error": "This sort of defect wasn't checked systematically, but donors' levels deeper than 0.1 eV were 0.4 eV from measured ones on average, and anion vacancies' 0.6 eV; formation energies were 0.5 eV off for Schottky and Frenkel pairs, nearly all in halides, and a like calculation of neutral oxygen vacancies was 0.8 eV off."}}, "run_times": {"this_property": ["Our DFT code, r²SCAN single point, 2 runs (10 atoms): 8 s (40 k-points) and 15 s (162 k-points) on 4 vCPUs (AMD EPYC).", "Our DFT code, HSE06 single point with band energies (10 atoms, 48 k-points, bands at 1 k-point): 42 s on 16 vCPUs (AMD EPYC).", "Our DFT code, r²SCAN single point with band energies (10 atoms, 96 k-points, bands at 4 k-points): 19 s on 4 vCPUs (Intel Xeon).", "Our DFT code, r²SCAN DFPT Γ-point phonons, permittivity and Born charges with their ground state (10 atoms, 60 k-points, further k-points of its own for the field's response): 53 s on 16 vCPUs (AMD EPYC).", "pydefect, finite-size charge corrections, 14 runs: 2 to 5 s each on 4 vCPUs, summing to 34 s.", "Its runs, timed or not, include those on the perfect crystal, and any on an element, but not those behind its hull of competing phases."]}}